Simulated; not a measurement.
{"property": "core-level binding energies and their shifts (XPS)", "surface": "hydroxylated α-Al₂O₃(0001), with 15.3 bridging OH per nm²", "species": "What this step leaves on the surface.", "step": "First ligand exchange, on hydroxylated α-Al₂O₃(0001), with 15.3 bridging OH per nm²: Ru(EtCp)₂ binds at O–H and loses EtCp as EtCpH", "equation": "O–H* + Ru(EtCp)₂ → O–Ru(EtCp)* + EtCpH", "notation": "A star marks what is bound to the surface. EtCp is ethylcyclopentadienyl.", "molecules": ["Ru(EtCp)₂, bis(ethylcyclopentadienyl)ruthenium", "EtCpH, 1-ethylcyclopentadiene"], "structure_from": "r²SCAN+rVV10 in our DFT code relaxed it, after a search with a learned potential. In that functional the step's energy is +1.32 eV, where a negative one is downhill. That doesn't show that the step occurs, and the product may have lower forms.", "series": ["Core levels after a step on several surfaces: Ru(EtCp)₂ binds at X–H and loses EtCp as EtCpH, changing the surface", "Core levels after a step on hydroxylated α-Al₂O₃(0001), with 15.3 bridging OH per nm²: M(EtCp)₂ binds at O–H and loses EtCp as EtCpH, changing the central atom M", "Core levels after a step on hydroxylated α-Al₂O₃(0001), with 15.3 bridging OH per nm²: RuL₂ binds at O–H and loses L as HL, changing the ligand L"], "slab": "The slab was cut from the bulk crystal, with 4 Al–O₃–Al layers, of which the lowest is held. Each outer Al was replaced by three H. Its back is bare and relaxed. Here its cell has 49 Al, 84 O, 29 H, Ru and 7 C in all, on 1.37 nm², which makes 0.73 of the added species per nm².", "definition": "A binding energy is the energy that takes one electron out of that atom's core shell, with the other electrons relaxed and the nuclei held, as in the main line of an X-ray photoelectron spectrum (XPS). It counts from the clean face's vacuum level, with the substrate's own lines held where they are on the clean face, as spectra are aligned in practice. A measured spectrum counts from the sample's Fermi level, and so lies several eV lower, so it's the distances between the lines here, the substrate's included, that compare with one. A shift is this line less the other, so that a positive one is a higher binding energy. Its initial-state part is the change in the depth of the shell's Kohn–Sham level without a hole, and its final-state part is the rest, which is negative where the hole is better screened. Satellites, multiplets and vibrations are left out.", "method": "Plane-wave PAW DFT in VASP 6.6.1, in r²SCAN, HSE06 and PBEsol, all on that one structure, with a cutoff of 450 eV, real-space projectors, Gaussian smearing of 0.05 eV, the Γ point, and the Coulomb kernel cut off across the vacuum. The PAW files are Al_GW, O, H, Ru and C. Each energy is the difference of two self-consistent total energies, with and without the hole (ΔSCF). The hole is spherical and has no spin, and the rest of the core is frozen. The runs have no spin. The electron leaves the slab. Our own classical correction turns the thin slab, with a hole in every cell, into a thick solid with one hole. It treats the hole as a charge in a layered dielectric (after Komsa and Pasquarello, Phys. Rev. Lett. 110, 095505, 2013), whose permittivity is the slab's own answer to a field in r²SCAN. With a hole the bands' fillings are held, with few or no empty bands, so VASP's warnings of too few bands and of their order are expected. The energy is minimised until a step gains under 3 meV, or for at most 16 steps (twice, if those still gain over 30), in PBEsol from the ground state's orbitals, and then in each other functional from the last one's. That aims at the state which grows out of the ground state, though where the hole pulls an empty level down, electrons can drift into it. Charges are Bader's, from critic2, and count the hole's own. They're only a rough guide to a shift, since a hole makes its atom's basin swell, and the border between two atoms of one element moves easily. So a species' gain of Bader electrons overstates what the hole draws from the slab, most of all where its atom is bonded to the surface. A bond here is a distance within about 0.4 Å of the sum of two covalent radii.", "scale": "The calculation gives only differences, so each functional is made to match one measured line of each element, which no shift depends on: Ru 3d5/2 at 280 eV from the Fermi level in ruthenium (as given by the X-Ray Data Booklet), with HSE06 made to match r²SCAN on RuCp2 gas instead; C 1s at 290.84 eV in CH4 gas (as given by Wang and Chong, 2025); O 1s at 539.9 eV in H2O gas (as given by Ozaki et al., 2016); Al 2p3/2 at 72.7 eV from the Fermi level in aluminium (as given by Preobrajenski et al., 2021), with HSE06 made to match r²SCAN on AlCl3 gas instead. ", "known_errors": "Our lab check was on OH, water and small molecules on oxides, half of them on TiO₂. r²SCAN missed 14 measured shifts between two lines of one element in one sample by 0.30 eV on average, or 11% of their mean size (HSE06 by 0.31 eV and PBEsol by 0.29 eV), and by 1.1 at most, and had the right sign in 14 of the 14 of 0.2 eV or more. It missed 4 distances between lines of unlike elements by 0.34 eV on average, or 0.16% (HSE06 by 0.26 eV and PBEsol by 0.53 eV), and by 0.5 at most. That met our own marks. It had no case like this one, with such a species on this sort of substrate, so these values' errors may be larger. A transition metal's own line in a compound is less sure: r²SCAN missed 6 measured shifts of Ti, Cr, Fe and Co between gases by 0.45 eV on average, or 18% (HSE06 by 0.30 eV). The scale of Ru and Al is set in a metallic crystal, and carries over to other materials less well. On such scales r²SCAN's binding energies of gases were off from measurements by -0.1 to +0.1 eV for Sn, -1.2 to -0.3 eV for Ti, -1.1 to -0.3 eV for Cr, +0.3 to +0.4 eV for Fe and +0.2 to +0.9 eV for Co (at most 0.3%), and no other element was tested. A distance between such a line and another element's has that error too, and shifts between like compounds should be surer. On the molecules by which we chose the PAW files, r²SCAN's shifts differed on average from those of all-electron PySCF, whose whole core relaxes, by 0.34 eV for Ru (5%; 3 molecules; 0.07 eV in the final-state part alone), 0.05 eV for C (1%; 10 molecules; 0.03 eV in the final-state part alone), 0.03 eV for O (2%; 8 molecules; 0.05 eV in the final-state part alone) and 0.15 eV for Al (6%; 6 molecules; 0.09 eV in the final-state part alone). In tests on a few insulators and semiconductors, a line moved by 0.03 eV on average and 0.16 at most with the holes twice as far apart, at the same coverage (21 holes, in PBEsol); by 0.03 eV on average and 0.10 at most with a thicker slab (9 holes, in PBEsol); by 0.01 eV on average and 0.08 at most with a finer k-mesh (15 holes, in PBEsol); by 0.03 eV on average and 0.13 at most with a cutoff of 600 eV and exact projectors (9 holes, in r²SCAN). Between our thin slabs of one compound, the distance of the substrate's own lines from each other varies by up to about 0.4 eV (0.7 in SrTiO₃). No shift of a surface species from a free molecule was checked against measurements, and such a one also has the error of the face's vacuum level. The lines are for this coverage, and include the field of the species in the other cells. In three PBEsol tests outside metals, a quarter of the coverage moved a line by 0.14 to 0.37 eV, or 14 to 27% of the species' change to the vacuum level. A line also depends on its structure: bonds 0.02 Å shorter moved one molecule's Hf 4f by 0.22 eV.", "substrate": {"about": "Its own lines are of a hole on one atom near the clean slab's middle, which is only 4 Å under its outermost atoms, moved by their initial-state shifts to the mean of that element's atoms there.", "binding_energy_eV": {"Al 2p3/2": {"r²SCAN": 77.52, "HSE06": 77.42, "PBEsol": 77.28}, "O 1s": {"r²SCAN": 534.24, "HSE06": 534.16, "PBEsol": 534.34}}, "standard_deviation_of_those_atoms'_levels_in_r²SCAN_eV": {"Al": 0.13, "O": 0.04}, "electronic_permittivity_in_the_slab's_middle_in_r²SCAN": 3.1, "change_of_the_vacuum_level_from_the_clean_face's_in_r²SCAN_eV": 0.48}, "lines": [{"line": "Ru 3d5/2", "atom": "Ru1", "which_is": "Ru in C7H9Ru, bonded to 5 C, and to 3 O of the surface", "atoms_like_it_with_itself": 1, "bond_lengths_ang": {"C": [2.09, 2.09, 2.1, 2.1, 2.15], "surface O": [2.06, 2.25, 2.25]}, "height_over_the_clean_face's_outermost_heavy_atom_ang": 1.6, "binding_energy_eV": {"r²SCAN": 284.34, "HSE06": 284.45, "PBEsol": 284.15}, "shifts": [{"from": "free Ru(EtCp)2's Ru bonded to 10 C", "eV": {"r²SCAN": -1.14, "HSE06": -1.04, "PBEsol": -1.27}, "initial-state_part_in_r²SCAN_eV": -0.69, "final-state_part_in_r²SCAN_eV": -0.45}], "in_r²SCAN": {"bader_charge_without_and_with_the_hole_e": [0.89, 0.71], "species'_gain_of_bader_electrons_with_the_hole": 0.36, "correction_for_the_hole's_images_already_included_eV": 2.53}}, {"line": "C 1s", "atom": "C2", "which_is": "C in C7H9Ru, bonded to H, 2 C and Ru", "atoms_like_it_with_itself": 4, "bond_lengths_ang": {"H": [1.08], "C": [1.44, 1.44], "Ru": [2.09]}, "height_over_the_clean_face's_outermost_heavy_atom_ang": 3.1, "binding_energy_eV": {"r²SCAN": 288.44, "HSE06": 288.58, "PBEsol": 288.5}, "shifts": [{"from": "free Ru(EtCp)2's C bonded to H, 2 C and Ru (the mean of 4 such atoms, at 289.77 eV in r²SCAN)", "eV": {"r²SCAN": -1.32, "HSE06": -1.27, "PBEsol": -1.39}, "initial-state_part_in_r²SCAN_eV": -0.7, "final-state_part_in_r²SCAN_eV": -0.62}], "in_r²SCAN": {"bader_charge_without_and_with_the_hole_e": [-0.13, -1.18], "species'_gain_of_bader_electrons_with_the_hole": 0.22, "range_of_the_like_atoms'_initial-state_shifts_from_this_one_eV": [-0.09, 0.23], "correction_for_the_hole's_images_already_included_eV": 2.54}}, {"line": "C 1s", "atom": "C3", "which_is": "C in C7H9Ru, bonded to 3 C and Ru", "atoms_like_it_with_itself": 1, "bond_lengths_ang": {"C": [1.44, 1.44, 1.5], "Ru": [2.1]}, "height_over_the_clean_face's_outermost_heavy_atom_ang": 3.4, "binding_energy_eV": {"r²SCAN": 288.86, "HSE06": 289.03, "PBEsol": 288.93}, "shifts": [{"from": "free Ru(EtCp)2's C bonded to 3 C and Ru", "eV": {"r²SCAN": -1.1, "HSE06": -1.02, "PBEsol": -1.2}, "initial-state_part_in_r²SCAN_eV": -0.53, "final-state_part_in_r²SCAN_eV": -0.57}], "in_r²SCAN": {"bader_charge_without_and_with_the_hole_e": [-0.08, -1.17], "species'_gain_of_bader_electrons_with_the_hole": 0.22, "correction_for_the_hole's_images_already_included_eV": 2.56}}, {"line": "C 1s", "atom": "C4", "which_is": "C in C7H9Ru, bonded to 3 H and C", "atoms_like_it_with_itself": 1, "bond_lengths_ang": {"H": [1.09, 1.09, 1.09], "C": [1.52]}, "height_over_the_clean_face's_outermost_heavy_atom_ang": 3.1, "binding_energy_eV": {"r²SCAN": 289.25, "HSE06": 289.31, "PBEsol": 289.2}, "shifts": [{"from": "free Ru(EtCp)2's C bonded to 3 H and C", "eV": {"r²SCAN": -1.03, "HSE06": -0.98, "PBEsol": -1.09}, "initial-state_part_in_r²SCAN_eV": -0.27, "final-state_part_in_r²SCAN_eV": -0.76}], "in_r²SCAN": {"bader_charge_without_and_with_the_hole_e": [0.05, -1.1], "species'_gain_of_bader_electrons_with_the_hole": 0.11, "correction_for_the_hole's_images_already_included_eV": 2.61}}, {"line": "C 1s", "atom": "C5", "which_is": "C in C7H9Ru, bonded to 2 H and 2 C", "atoms_like_it_with_itself": 1, "bond_lengths_ang": {"H": [1.1, 1.1], "C": [1.5, 1.52]}, "height_over_the_clean_face's_outermost_heavy_atom_ang": 3.4, "binding_energy_eV": {"r²SCAN": 289.42, "HSE06": 289.51, "PBEsol": 289.39}, "shifts": [{"from": "free Ru(EtCp)2's C bonded to 2 H and 2 C", "eV": {"r²SCAN": -1.01, "HSE06": -0.95, "PBEsol": -1.08}, "initial-state_part_in_r²SCAN_eV": -0.32, "final-state_part_in_r²SCAN_eV": -0.69}], "in_r²SCAN": {"bader_charge_without_and_with_the_hole_e": [0.08, -1.08], "species'_gain_of_bader_electrons_with_the_hole": 0.13, "correction_for_the_hole's_images_already_included_eV": 2.62}}, {"line": "O 1s", "atom": "O6", "which_is": "surface O bonded to H and 2 Al, and to Ru of the species", "atoms_like_it_with_itself": 2, "bond_lengths_ang": {"H": [0.98], "Al": [1.85, 1.98], "species Ru": [2.25]}, "hydrogen_bonds": ["donated to O, 2.14 Å from the H", "donated to O, 2.03 Å from the H"], "height_over_the_clean_face's_outermost_heavy_atom_ang": 0.0, "binding_energy_eV": {"r²SCAN": 535.59, "HSE06": 535.54, "PBEsol": 535.62}, "shifts": [{"from": "the substrate's own line", "eV": {"r²SCAN": 1.35, "HSE06": 1.39, "PBEsol": 1.28}, "initial-state_part_in_r²SCAN_eV": 1.05, "final-state_part_in_r²SCAN_eV": 0.3}], "in_r²SCAN": {"bader_charge_without_and_with_the_hole_e": [-1.46, -0.93], "correction_for_the_hole's_images_already_included_eV": 2.29}}, {"line": "O 1s", "atom": "O7", "which_is": "surface O bonded to 2 Al, and to Ru of the species", "atoms_like_it_with_itself": 1, "bond_lengths_ang": {"Al": [1.77, 1.84], "species Ru": [2.06]}, "hydrogen_bonds": ["accepted from O, 2.14 Å from the H"], "height_over_the_clean_face's_outermost_heavy_atom_ang": -0.1, "binding_energy_eV": {"r²SCAN": 532.9, "HSE06": 532.82, "PBEsol": 533.15}, "shifts": [{"from": "the substrate's own line", "eV": {"r²SCAN": -1.34, "HSE06": -1.33, "PBEsol": -1.19}, "initial-state_part_in_r²SCAN_eV": -1.04, "final-state_part_in_r²SCAN_eV": -0.3}], "in_r²SCAN": {"bader_charge_without_and_with_the_hole_e": [-1.46, -0.87], "correction_for_the_hole's_images_already_included_eV": 2.31}}], "agreement_of_the_functionals": {"shifts_whose_sign_they_agree_on": 7, "shifts_whose_sign_they_disagree_on": 0, "their_mean_span": "0.15 eV, or 12% of the shifts' mean size"}, "clean_face's_top_atoms'_binding_energies_in_r²SCAN_eV": ["O bonded to H and 2 Al, 0.0 Å deep: 535.89", "O bonded to 4 Al, 2.2 Å deep: 534.48"], "structure": {"about": "In Å, with z along the outward normal. The atoms with lines are numbered, and the rest of the species and the slab's nearest atoms follow.", "cell_ang": [[12.576, 0.0, 0.0], [-6.288, 10.891, 0.0], [0.0, 0.0, 22.0]], "atoms": ["Ru1 0.00 0.00 0.00", "C2 -0.49 -1.33 1.53", "C3 0.83 -0.81 1.76", "C4 3.35 -0.84 1.54", "C5 2.08 -1.63 1.84", "O6 1.54 -0.37 -1.60", "O7 -0.94 -0.73 -1.68", "C 0.73 0.62 1.93", "C -0.65 0.97 1.74", "C -1.41 -0.22 1.52", "H -0.74 -2.37 1.39", "H 2.15 -2.08 2.84", "H 1.99 -2.47 1.14", "H 3.56 -0.12 2.34", "H 3.23 -0.28 0.61", "H 4.22 -1.50 1.46", "H 1.54 1.30 2.15", "H -1.04 1.98 1.76", "H -2.48 -0.27 1.36", "H 2.28 0.26 -1.56", "Al -2.48 -0.36 -2.46", "Al 0.13 0.12 -2.90", "Al 1.95 -1.92 -2.51", "H 4.81 -0.23 -0.79", "H -1.30 -2.84 -1.57", "H 1.14 -3.27 -0.76", "O 0.01 1.63 -1.55", "H 3.65 -2.12 -0.75", "O -1.42 0.61 -3.79", "O 4.41 0.05 -1.62", "O 0.60 -1.46 -3.79", "H -3.20 -1.77 -0.79", "O -2.24 -1.82 -3.77", "O 3.08 -0.97 -3.75", "H -0.78 2.18 -1.44", "O 1.35 1.29 -3.76", "O 0.83 -3.04 -1.64", "O -3.64 -1.49 -1.60", "O 3.48 -2.39 -1.65", "O -3.03 1.15 -1.59", "O 2.64 2.26 -1.67", "O -2.02 -3.49 -1.60", "H -2.43 1.89 -1.47"]}, "run_times": ["the ground state of a slab in VASP, in PBEsol and then r²SCAN and then HSE06, with its answer to a field (170 atoms): 2,128 s on 16 vCPUs (Intel Xeon).", "a core hole of a slab in VASP, in PBEsol and then r²SCAN and then HSE06, 7 runs (170 atoms): 877 to 1,526 s each on 16 vCPUs (AMD EPYC)."]}